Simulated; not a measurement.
{"formula": "MgZnSe2", "space_group": "P-4m2", "property": "a dopant's or impurity's charge states, levels and formation energy", "of": {"defect": "Zr on Mg's site"}, "series": ["Guests on Mg's site in MgZnSe2 (P-4m2)", "Zr on Mg's site in different crystals"], "results": {"r²SCAN+rVV10": {"method": {"name": "r²SCAN+rVV10 supercell at one k-point, searched from several starting structures in PBEsol, corrected for its size, and set against HSE06's band edges, with the energies of the states that are stable or nearly so from a larger supercell of 96 atoms", "program": "VASP 6.6.1 for the supercells and the alignment of the band edges, and our DFT code for the host's permittivities, gap in HSE06 and competing phases, with our own scripts for the search, the relaxations and the size correction", "known_error": "As it's run here, against 33 measured levels of 4d and 5d metals on a site (21 in Si or Ge), this method was 0.18 eV off on average, or 14% of the gap (35% at worst), and mostly too high, where guessing mid-gap is 26% off. Any that it didn't find in the gap (5) count as at its edge. That passed our mark. The tests of the method as it's run here weren't blind: the calculation, and our rules for which values count, were refined after results on those cases had been seen, though nothing was fitted to them. Formation energies were checked only for 8 interstitial 3d metals in Si, and were 0.43 eV (16%) from measured ones on average, and mostly too low.", "formation_energies": "They are VASP's, all lowered by 0.03 eV, which is our DFT code's difference from it on single points at a charge of +2, each with its own elements. That is because VASP's PAW files here are lighter."}, "values": {"host_band_gap_in_HSE06_eV": 2.94, "stable_charges": [2, 1, 0], "transition_levels": [{"charges": "+2/+1", "above_valence_band_eV": 1.6, "below_conduction_band_eV": 1.35}, {"charges": "+1/0", "above_valence_band_eV": 2.58, "below_conduction_band_eV": 0.36}], "formation_energy_with_fermi_level_at_valence_band_top_eV": {"+2": -1.72, "+1": -0.12, "0": 2.46, "-1": 5.68, "-2": 8.96}, "formation_energy_with_fermi_level_in_mid_gap_eV": 1.22, "growth_for_these_energies": {"favours_the_defect": "most", "chemical_potentials_from_elements_at_0_K_eV": {"Zr": -1.59, "Mg": -1.32}, "in_equilibrium_with": ["the phases into which the crystal would decompose, in its place", "solid ZrZn₁₂ from Alexandria", "solid ZnSe from the Materials Project", "solid MgSe from the Materials Project", "solid Zr₂Se₃ (structure by analogy)"]}, "unpaired_electrons": {"+2": 0, "+1": 1, "0": 2}, "capture_of_a_carrier": {"charge_before": 1, "captures": "hole", "zero_phonon_line_eV": 1.6, "relaxation_energy_eV": 0.36, "mean_phonon_energy_meV": 26, "huang_rhys_factor": 14.0, "classical_barrier_to_nonradiative_capture_eV": 1.06, "emission_peak_if_radiative_eV": 1.24, "emission_width_at_300_K_eV": 0.33}}, "bader_charges": {"method": "Bader's partition of r²SCAN+rVV10's density in our DFT code, on VASP's structures and spins, in units of e. They are usually much smaller than formal charges.", "by_the_cell's_charge": {"+2": {"guest": 2.02, "atom_that_it_replaces": 1.65, "nearest_neighbours": [{"element": "Se", "count": 4, "mean_charge": -1.09, "in_the_perfect_crystal": -1.25}]}, "+1": {"guest": 1.74, "atom_that_it_replaces": 1.65, "nearest_neighbours": [{"element": "Se", "count": 4, "mean_charge": -1.13, "in_the_perfect_crystal": -1.25}]}, "0": {"guest": 1.42, "atom_that_it_replaces": 1.65, "nearest_neighbours": [{"element": "Se", "count": 4, "mean_charge": -1.17, "in_the_perfect_crystal": -1.25}]}}}, "second_code": {"method": "Our DFT code repeated the stable states in r²SCAN+rVV10 as single points on VASP's structures and spins, with its own PAW files and its own energies of the elements. It then searched each for a lower electronic state, with the spin free and the atoms held. The structures, the band edges, any change in a larger supercell and any hydrogen-like estimate are taken from the first calculation, so those aren't checked.", "levels_above_valence_band": {"(+2/+1)": {"VASP_eV": 1.6, "dft_eV": 1.6, "difference_as_percent_of_the_gap": 0.1}, "(+1/0)": {"VASP_eV": 2.58, "dft_eV": 2.59, "difference_as_percent_of_the_gap": 0.3}}, "formation_energy_from_the_elements_in_mid_gap": {"VASP_eV": 0.99, "dft_eV": 0.96, "difference_as_percent": -3.3}, "search_by_charge": {"+2": "It found no state more than 0.05 eV lower.", "+1": "It found no state more than 0.05 eV lower.", "0": "It found no state more than 0.05 eV lower."}}, "g0w0": {"method": "Our DFT code ran G₀W₀ from r²SCAN, without spin–orbit coupling, on the host's own cell, with a k-mesh of 4×4×3, and on the defect's closed shells, with the supercell's 48 sites and one k-point. A closed shell's quasiparticle gives the level with the atoms held, and our own code corrects that for the cell's size, taking its charge as a point. VASP's energy of the relaxation that follows is added where an electron leaves, and subtracted where one arrives. A level that takes several electrons at once is the mean of its steps. These levels weren't converged in the cell's size or checked against measurements, and a d or f level can depend strongly on the functional from which G₀W₀ starts.", "host's_gap_eV": 3.52, "levels": {"(+2/+1)": {"r²SCAN+rVV10's_level_as_percent_of_HSE06's_gap": 54, "G₀W₀'s_level_above_its_valence_band_eV": 1.95, "as_percent_of_its_gap": 55, "steps": [{"from_charge": 2, "to_charge": 1, "G₀W₀'s_level_with_the_atoms_held_eV": 2.23, "r²SCAN+rVV10's_relaxation_energy_eV": 0.28}]}}}}, "HSE06": {"method": {"name": "HSE06 supercell at one k-point, with the atoms relaxed from where r²SCAN+rVV10 left them after a search in PBEsol, and corrected for its size, with r²SCAN+rVV10's changes of energy in a larger supercell of 96 atoms", "program": "Our DFT code, after the semilocal runs in VASP 6.6.1, with our own scripts for the search, the relaxations and the size correction", "known_error": "As it's run here, against 33 measured levels of 4d and 5d metals on a site (21 in Si or Ge), this method was 0.12 eV off on average, or 10% of the gap (32% at worst), and mostly too high, where guessing mid-gap is 26% off. Any that it didn't find in the gap (6) count as at its edge. That passed our mark. The tests of the method as it's run here weren't blind: the calculation, and our rules for which values count, were refined after results on those cases had been seen, though nothing was fitted to them."}, "values": {"host_band_gap_eV": 2.94, "stable_charges": [2, 1, 0], "transition_levels": [{"charges": "+2/+1", "above_valence_band_eV": 1.53, "below_conduction_band_eV": 1.42}, {"charges": "+1/0", "above_valence_band_eV": 2.64, "below_conduction_band_eV": 0.3}], "capture_of_a_carrier": {"charge_before": 1, "captures": "hole", "zero_phonon_line_eV": 1.53, "relaxation_energy_eV": 0.4, "mean_phonon_energy_meV": 26, "huang_rhys_factor": 15.3, "classical_barrier_to_nonradiative_capture_eV": 0.8, "emission_peak_if_radiative_eV": 1.13, "emission_width_at_300_K_eV": 0.35}}}, "DD-RSH-CAM": {"method": {"name": "DD-RSH-CAM supercell at one k-point, with the atoms relaxed from where r²SCAN+rVV10 left them after a search in PBEsol, and corrected for its size, with r²SCAN+rVV10's changes of energy in a larger supercell of 96 atoms", "program": "Our DFT code, after the semilocal runs in VASP 6.6.1, with our own scripts for the search, the relaxations and the size correction", "known_error": "As it's run here, against 31 measured levels of 4d and 5d metals on a site (21 in Si or Ge), this method was 0.17 eV off on average, or 13% of the gap (32% at worst), and mostly too high, where guessing mid-gap is 25% off. Any that it didn't find in the gap (6) count as at its edge. That passed our mark. It gave no value for 2 more. The tests of the method as it's run here weren't blind: the calculation, and our rules for which values count, were refined after results on those cases had been seen, though nothing was fitted to them."}, "values": {"host_band_gap_eV": 3.75, "stable_charges": [2, 1, 0], "transition_levels": [{"charges": "+2/+1", "above_valence_band_eV": 1.88, "below_conduction_band_eV": 1.87}, {"charges": "+1/0", "above_valence_band_eV": 3.03, "below_conduction_band_eV": 0.72}], "capture_of_a_carrier": {"charge_before": 1, "captures": "hole", "zero_phonon_line_eV": 1.88, "relaxation_energy_eV": 0.41, "mean_phonon_energy_meV": 27, "huang_rhys_factor": 15.0, "classical_barrier_to_nonradiative_capture_eV": 1.34, "emission_peak_if_radiative_eV": 1.47, "emission_width_at_300_K_eV": 0.36}}}}, "agreement": "The functionals r²SCAN+rVV10, HSE06 and DD-RSH-CAM agree that this defect can turn positive (a donor level), and that it is stable at a charge of +2, +1 and 0. A level counts here however deep it is, and needn't dope the crystal. Of the levels that can be compared, (+1/0) differs most: r²SCAN+rVV10, HSE06 and DD-RSH-CAM put it 88%, 90% and 81% of the way up their gaps, and differ by 9% of the gap. These results aren't independent: the hybrids start from r²SCAN+rVV10's structures and spins, or from each other's, and try no other charge, and r²SCAN+rVV10 takes HSE06's band edges.", "formation_energy_from_the_elements_in_mid_gap": {"about": "The guest comes from its element at 0 K, and any atom that it replaces returns to its own, so no compound limits their chemical potentials. The Fermi level is in the middle of HSE06's gap, and each method has its own lowest charge there. The elements have r²SCAN's structures and magnetic orders in each method, but for weak moments and moves worth under 0.05 eV, and any change that r²SCAN found in a larger supercell is added in each. Unless it's noted otherwise, the r²SCAN and rev-vdW-DF2 values are VASP's, shifted by our DFT code's difference from it on single points in r²SCAN. The HSE06 value comes from the same code and supercells as its levels, with no dispersion forces. The rev-vdW-DF2 value comes from single points in VASP on r²SCAN's structures and spins, at each charge within 0.5 eV of the lowest in r²SCAN. HSE06's and rev-vdW-DF2's formation energies haven't been checked against measurements. HSE06's value rests on elemental Zr, and a hybrid is poorly suited to a metal with partly filled d bands.", "r²SCAN+rVV10": {"program": "VASP, shifted towards our DFT code", "charge": 2, "energy_eV": 0.96}, "HSE06": {"program": "our DFT code", "charge": 2, "energy_eV": 0.92, "by_charge_with_fermi_level_at_valence_band_top_eV": {"+2": -2.02, "+1": -0.49, "0": 2.15}}, "rev-vdW-DF2": {"program": "VASP, shifted towards our DFT code", "charge": 2, "energy_eV": 1.06}, "agreement": {"on_the_sign": "they agree", "spread_eV": 0.14, "spread_as_percent_of_the_mean_size": 14}}, "explaining_quantities": {"about": "These are for the first supercell, and the charges that came out stable, except those whose energy is only an estimate. Each functional relaxes from the last one's structure, and stops once it's predicted to gain under 8 meV more (16 in r²SCAN, after its first step), so distances may be a few hundredths of an Å off its own minimum, or still the last one's. One k-point can split bonds that should be equal, by as much as 6% for a soft centre in a narrow gap, and so a splitting of that size doesn't show a real distortion. A guest's move off its site may be false too. Orbitals are Kohn–Sham ones at the supercell's one k-point, which misses the band edges, and count from that functional's own valence-band top with no correction for the cell's charge, so they aren't transition levels. The nearest atoms needn't all be bonded.", "host_band_edges_on_r²SCAN+rVV10's_structure_with_the_mean_potentials_aligned": {"r²SCAN+rVV10": {"valence_band_top_eV": 0.0, "conduction_band_bottom_eV": 2.42}, "HSE06": {"valence_band_top_eV": -0.35, "conduction_band_bottom_eV": 2.6}}, "host_static_permittivity_in_r²SCAN_principal_values": [7.8, 8.1, 8.1], "r²SCAN+rVV10": {"moments_and_shares": "within VASP's atomic spheres", "nearest_atoms_of_the_replaced_atom_Å": {"Se": [2.55, 2.55, 2.55, 2.55]}, "by_charge": {"+2": {"nearest_atoms_Å": {"Se": [2.57, 2.58, 2.58, 2.58]}, "guest_off_its_site_Å": 0.01, "largest_move_of_a_host_atom_Å": 0.15, "the_cell's_moment_μB": 0, "highest_filled_orbital": {"eV": -0.32, "percent_on_the_guest": 0}, "lowest_empty_orbital": {"eV": 1.91, "percent_on_the_guest": 78}}, "+1": {"nearest_atoms_Å": {"Se": [2.61, 2.61, 2.61, 2.61]}, "guest_off_its_site_Å": 0.01, "largest_move_of_a_host_atom_Å": 0.09, "the_cell's_moment_μB": 1, "moment_on_the_guest_μB": 0.65, "highest_filled_orbital": {"eV": 1.75, "percent_on_the_guest": 78}, "lowest_empty_orbital": {"eV": 2.42, "percent_on_the_guest": 77}}, "0": {"nearest_atoms_Å": {"Se": [2.66, 2.66, 2.66, 2.66]}, "guest_off_its_site_Å": 0.02, "largest_move_of_a_host_atom_Å": 0.13, "the_cell's_moment_μB": 2, "moment_on_the_guest_μB": 1.16, "highest_filled_orbital": {"eV": 2.52, "percent_on_the_guest": 78}, "lowest_empty_orbital": {"eV": 3.25, "percent_on_the_guest": 25}}}}, "HSE06": {"moments_and_shares": "Hirshfeld's and Voronoi's, in our DFT code", "nearest_atoms_of_the_replaced_atom_Å": {"Se": [2.54, 2.54, 2.54, 2.54]}, "by_charge": {"+2": {"nearest_atoms_Å": {"Se": [2.54, 2.54, 2.54, 2.55]}, "guest_off_its_site_Å": 0.01, "largest_move_of_a_host_atom_Å": 0.14, "the_cell's_moment_μB": 0, "highest_filled_orbital": {"eV": -0.35, "percent_on_the_guest": 0}, "lowest_empty_orbital": {"eV": 2.59, "percent_on_the_guest": 62}}, "+1": {"no_atom_moved_in_this_functional": true, "nearest_atoms_Å": {"Se": [2.6, 2.61, 2.61, 2.61]}, "guest_off_its_site_Å": 0.01, "largest_move_of_a_host_atom_Å": 0.09, "the_cell's_moment_μB": 1, "moment_on_the_guest_μB": 0.77, "highest_filled_orbital": {"eV": 1.65, "percent_on_the_guest": 66}, "lowest_empty_orbital": {"eV": 3.15, "percent_on_the_guest": 60}}, "0": {"no_atom_moved_in_this_functional": true, "nearest_atoms_Å": {"Se": [2.65, 2.66, 2.66, 2.66]}, "guest_off_its_site_Å": 0.02, "largest_move_of_a_host_atom_Å": 0.13, "the_cell's_moment_μB": 2, "moment_on_the_guest_μB": 1.44, "highest_filled_orbital": {"eV": 2.58, "percent_on_the_guest": 65}, "lowest_empty_orbital": {"eV": 3.86, "percent_on_the_guest": 12}}}}, "DD-RSH-CAM": {"moments_and_shares": "Hirshfeld's and Voronoi's, in our DFT code", "nearest_atoms_of_the_replaced_atom_Å": {"Se": [2.54, 2.54, 2.54, 2.54]}, "by_charge": {"+2": {"nearest_atoms_Å": {"Se": [2.54, 2.54, 2.54, 2.54]}, "guest_off_its_site_Å": 0.01, "largest_move_of_a_host_atom_Å": 0.14, "the_cell's_moment_μB": 0, "highest_filled_orbital": {"eV": -0.37, "percent_on_the_guest": 0}, "lowest_empty_orbital": {"eV": 3.33, "percent_on_the_guest": 60}}, "+1": {"no_atom_moved_in_this_functional": true, "nearest_atoms_Å": {"Se": [2.6, 2.6, 2.6, 2.6]}, "guest_off_its_site_Å": 0.01, "largest_move_of_a_host_atom_Å": 0.09, "the_cell's_moment_μB": 1, "moment_on_the_guest_μB": 0.78, "highest_filled_orbital": {"eV": 1.62, "percent_on_the_guest": 65}, "lowest_empty_orbital": {"eV": 3.9, "percent_on_the_guest": 59}}, "0": {"nearest_atoms_Å": {"Se": [2.66, 2.66, 2.66, 2.66]}, "guest_off_its_site_Å": 0.02, "largest_move_of_a_host_atom_Å": 0.14, "the_cell's_moment_μB": 2, "moment_on_the_guest_μB": 1.48, "highest_filled_orbital": {"eV": 2.58, "percent_on_the_guest": 67}, "lowest_empty_orbital": {"eV": 4.65, "percent_on_the_guest": 13}}}}}, "structure": {"host": {"relaxed_in": "r²SCAN+rVV10", "relaxed_by": "our DFT code", "cell": {"a": 4.081, "c": 5.816}, "sites": [["Mg", "1a", 0, 0, 0], ["Zn", "1c", 0.5, 0.5, 0.5], ["Se", "2g", 0, 0.5, 0.2628]], "starting_structure": "an ordered model of a disordered alloy, made by putting other elements into a structure from the Materials Project or the Crystallography Open Database and relaxing it with the learned potential PET-OMat"}, "defect_in_r²SCAN+rVV10": {"supercell_vectors_Å": [[-4.081, -8.161, -5.816], [4.081, -8.161, 5.816], [-8.161, 4.081, 5.816]], "the_16_nearest_atoms_from_the_guest_by_charge_Å": {"+2": [["Se", 2.05, 0.01, -1.56], ["Se", -0.01, 2.06, 1.54], ["Se", 0.0, -2.07, 1.54], ["Se", -2.05, 0.01, -1.56], ["Mg", 4.14, 0.0, 0.04], ["Mg", -4.14, 0.01, 0.03], ["Mg", -0.01, -4.15, -0.06], ["Mg", 0.0, 4.15, -0.05], ["Zn", 2.15, 2.02, 2.95], ["Zn", 2.16, -2.03, 2.95], ["Zn", 2.02, -2.15, -2.98], ["Zn", -2.16, 2.03, 2.97], ["Zn", -2.17, -2.05, 2.95], ["Zn", -2.03, -2.15, -2.99], ["Zn", 2.04, 2.18, -2.97], ["Zn", -2.02, 2.17, -3.01]], "+1": [["Se", -0.01, -2.06, 1.59], ["Se", 2.05, 0.01, -1.61], ["Se", 0.0, 2.07, 1.59], ["Se", -2.05, 0.0, -1.61], ["Mg", 4.08, 0.01, 0.02], ["Mg", -0.01, -4.09, -0.03], ["Mg", -4.09, 0.0, -0.01], ["Mg", 0.0, 4.1, -0.02], ["Zn", 2.1, -2.04, 2.95], ["Zn", 2.1, 2.05, 2.95], ["Zn", 2.04, -2.09, -2.97], ["Zn", -2.12, -2.05, 2.95], ["Zn", -2.11, 2.06, 2.95], ["Zn", -2.05, -2.1, -2.98], ["Zn", 2.05, 2.11, -2.97], ["Zn", -2.05, 2.11, -2.98]], "0": [["Se", 0.0, -2.11, 1.62], ["Se", 0.0, 2.12, 1.61], ["Se", -2.1, 0.0, -1.63], ["Se", 2.09, 0.0, -1.64], ["Mg", 4.06, 0.01, -0.01], ["Mg", 0.0, -4.06, -0.01], ["Mg", 0.0, 4.07, -0.01], ["Mg", -4.08, -0.01, -0.04], ["Zn", -2.07, 2.06, 2.94], ["Zn", 2.07, -2.06, 2.95], ["Zn", -2.07, -2.05, 2.95], ["Zn", 2.07, 2.08, 2.95], ["Zn", -2.06, 2.06, -2.97], ["Zn", 2.05, 2.07, -2.98], ["Zn", -2.07, -2.06, -2.97], ["Zn", 2.05, -2.06, -2.98]]}}}, "notes": {"on all the methods": ["Charges from +2 to −4 were calculated, in a supercell of 48 atoms whose images lie 10.8 Å apart. There, at one mean-value k-point, away from Γ, VASP relaxed 64 defect structures with PBEsol, and then, with r²SCAN+rVV10, the best at each charge that the defect held. A relaxation stops, often at its first step in the second functional, once it is predicted to gain under 4 meV more in the first or 8 meV in the second (16 after its first step), and that gain is counted. One that runs out of steps may have up to 50 meV left. The size correction (after Kumagai and Oba) uses a static permittivity of 7.8 to 8.1 by axis. Of the structures in PBEsol, 24 began from random distortions, at charges of +2, +1, 0 and −1. Where PBEsol left other forms near the best there, the lowest few were relaxed in r²SCAN+rVV10 too. Last, eleven in PBEsol began from the best structure of a nearby charge. That stage found no clearly lower state that is counted.", "Only the nearest neighbours are listed, so longer bonds may be left out.", "Every value leaves out spin–orbit coupling, which in r²SCAN+rVV10 narrows the host's gap by 0.12 eV (5%).", "The host was relaxed with its symmetry kept. On a coarser k-mesh that both codes took, VASP's gap with the supercell's PAW files differs from our DFT code's in HSE06 by −0.015 eV (−0.5%), and in DD-RSH-CAM by −0.023 eV (−0.6%).", "DD-RSH-CAM's share of exact exchange comes from the electronic permittivity in r²SCAN, and wasn't made self-consistent. Fitted to the screening in the random-phase approximation on r²SCAN's bands, its inverse range is 1.19 Å⁻¹.", "The search can still miss a lower structure. In 91 settled defects of a random sample, twelve further random starting structures at each charge that they held lowered the least energy at some Fermi level by over 0.1 eV in 11, in r²SCAN's first supercell. The median of those falls was 0.4 eV (17% of the gap), and the largest 1.9 eV. Counting unstable charges too, 27 of 424 states fell by over 0.1 eV. This record's values include no such further random structures.", "To scale any error here, 0.1 eV is 3.4% of this crystal's gap in HSE06. The tests and other runs of ours that the methods' notes cite mostly used earlier builds of the programs."], "on r²SCAN+rVV10": ["Aligned by the mean electrostatic potential, HSE06's valence-band top lies 0.35 eV below r²SCAN+rVV10's, and its conduction-band bottom 0.18 eV above r²SCAN+rVV10's, whose gap is 2.42 eV with the supercell's settings. Unless it is said below, a deep level stays put while those edges move, so its depth changes by that edge's shift.", "With r²SCAN+rVV10, VASP also relaxed the states that are stable or nearly so in a larger supercell, of 96 atoms whose images lie 14.2 Å apart, and corrected them likewise. That changed their energies by −0.01 eV at +2, −0.01 eV at +1, −0.01 eV at 0 and +0.09 eV at −1. The results include those changes, while the structures and the relaxation that follows a capture are the first cell's. Any other charge takes the change of the nearest one that was repeated. Counting from the valence-band top, the first cell alone gave (+2/+1) at 1.60 eV; (+1/0) at 2.59 eV.", "No negative state was found to be stable in the gap (though the crossing (0/−1) lies only 0.28 eV inside the conduction band).", "At a charge of +2, it has 4 Se at 2.58 Å, where Mg had 4 Se at 2.55 Å. At a charge of +1, with one unpaired electron and 86% of the atoms' spin on one Zr, it has 4 Se at 2.61 Å, where Mg had 4 Se at 2.55 Å. At a charge of 0, with two unpaired electrons and 86% of the atoms' spin on one Zr, it has 4 Se at 2.66 Å, where Mg had 4 Se at 2.55 Å.", "At a charge of −2 it or the atoms near it can rearrange, but the best such structure that was found misses being stable by 0.61 eV where it comes nearest: it has 4 Se at 2.59 to 2.81 Å and 2 Zn at 2.74 Å, where Mg had 4 Se at 2.55 Å, and lies 0.5 Å off the site, and 2 Zn atoms have moved 1.4 Å towards the defect's site.", "These energies put the crystal 29 meV per atom above its competing phases of other formulas, which is within the functional's error, so it is taken as level with them, which narrows the chemical potentials' range or fixes them.", "At a charge of +1 the defect can capture a hole from the valence-band top, which frees 1.60 eV. The atoms then move, by 2.1 amu^½ Å in mass-weighted distance, and give 0.36 eV to phonons, so the emission peaks at 1.24 eV. Of that relaxation, 0.16 eV is the correction for the cell's size, mostly for the ions' polarisation beyond it. The motion and its forces are only those within the cell. By the forces that set off that motion, the phonons' mean energy is 26 meV, and so the Huang–Rhys factor is 14. That makes the band 0.23 eV wide at half its height in the cold, and 0.33 eV at 300 K. The two states' parabolas cross 1.1 eV up, which is the classical barrier to capture without light. Any error in HSE06's gap passes into these energies. Stiff modes rule the phonons' mean energy, so the Huang–Rhys factor is a lower bound. This isn't the light of a transition within Zr's own d or f shells, which wasn't calculated. In our tests of an earlier version of this method in GaN, emission peaks were 0.15 to 0.9 eV too low, or 4 to 26% of its gap.", "Where Zr has a partly filled d or f shell, its levels are less sure, since r²SCAN misplaces such a shell.", "With the Fermi level at the valence-band top, the formation energy is 12.50 eV at a charge of −3 and 16.69 eV at −4. By these runs those charges are never stable, and in a larger cell the defect may not keep them.", "With the Fermi level less than 0.86 eV above the valence-band top its energy is below zero, so it would form until it had pushed the Fermi level back.", "HSE06 often makes so wide a gap too narrow, by a few tenths of an eV or, in the widest, by over 2 eV, so levels may lie further from one edge or both than is given, and one just inside the true gap may be missed. The edges' error also passes into the formation energies of charged states, and of those with a shallow or localised carrier.", "The chemical potentials rest on energies at 0 K in r²SCAN+rVV10, by our DFT code, of the elements, the host and any competing phases, each relaxed within its symmetry and searched for lower magnetic states in small cells. Those phases were picked from lists of known and predicted crystals by earlier calculations and learned potentials' estimates, so one may have been missed. Unmeasured cells that seem to be only the host with a little of the guest weren't counted.", "The potentials depend on a compound of which our lists have no measured structure. If it isn't really so stable, the defect would usually cost less."], "on HSE06": ["Our DFT code then relaxed the perfect cell and seven of the defect's structures in HSE06, on the same lattice but without dispersion forces. The perfect cell's atoms moved by up to 0.01 Å, which gained 0.00 eV, and the defect's structures were given the same moves beforehand. The valence-band top and the gap of 2.94 eV are HSE06's by our DFT code for the crystal's own cell, whose atoms were relaxed likewise, but on a k-mesh and with its symmetry kept. That hardly changed the gap.", "At each structure's end our DFT code searched for a lower electronic state, with the net spin free. The atoms were held in that search, so it can miss a state that is lower only once they have moved. For the states that count it found none more than 0.03 eV lower.", "With r²SCAN+rVV10, VASP also relaxed the states that are stable or nearly so in a larger supercell, of 96 atoms whose images lie 14.2 Å apart, and corrected them likewise. That changed their energies by −0.01 eV at +2, −0.01 eV at +1, −0.01 eV at 0 and +0.09 eV at −1. HSE06 wasn't run in that cell, and its energies at those charges are given the same changes. Any other charge takes the change of the nearest one that was repeated.", "As the Fermi level rises through the gap, the defect's charge goes from +2 to +1, then 0. (+2/+1) lies 1.53 eV above the valence-band top and 1.42 eV below the conduction-band bottom. (+1/0) lies 2.64 eV above the valence-band top and 0.30 eV below the conduction-band bottom. No negative state was found to be stable in the gap (though the crossing (0/−1) lies only 0.41 eV inside the conduction band).", "Counting from the valence-band top, the study from r²SCAN+rVV10's energies, in the same gap, has (+2/+1) at 1.60 eV; (+1/0) at 2.58 eV.", "At a charge of +2, it has 4 Se at 2.54 Å, where Mg had 4 Se at 2.55 Å. At a charge of +1, with one unpaired electron and 77% of the atoms' spin on one Zr, it has 4 Se at 2.61 Å, where Mg had 4 Se at 2.55 Å. At a charge of 0, with two unpaired electrons and 72% of the atoms' spin on one Zr, it has 4 Se at 2.66 Å, where Mg had 4 Se at 2.55 Å.", "The defect's own relaxation in HSE06 gained 0.03 eV at +2, 0.00 eV at +1, 0.00 eV at 0, 0.00 eV at −1, 0.01 eV at −2, 0.03 eV at −3 and 0.01 eV at −4.", "At a charge of +1 the defect can capture a hole from the valence-band top, which frees 1.53 eV. The atoms then move, by 2.2 amu^½ Å in mass-weighted distance, and give 0.40 eV to phonons, so the emission peaks at 1.13 eV. Of that relaxation, 0.15 eV is the correction for the cell's size, mostly for the ions' polarisation beyond it. The motion and its forces are only those within the cell. By the forces that set off that motion, the phonons' mean energy is 26 meV, and so the Huang–Rhys factor is 15. That makes the band 0.24 eV wide at half its height in the cold, and 0.35 eV at 300 K. The two states' parabolas cross 0.80 eV up, which is the classical barrier to capture without light. Any error in HSE06's gap passes into these energies. Stiff modes rule the phonons' mean energy, so the Huang–Rhys factor is a lower bound. This isn't the light of a transition within Zr's own d or f shells, which wasn't calculated. This hybrid's light, as it's calculated here, wasn't checked against measurement.", "Where Zr has a partly filled d or f shell, its levels are less sure, since its starting structures and spins come from semilocal functionals, and a hybrid too can misplace such a shell.", "HSE06 often makes so wide a gap too narrow, by a few tenths of an eV or, in the widest, by over 2 eV, so levels may lie further from one edge or both than is given, and one just inside the true gap may be missed."], "on DD-RSH-CAM": ["Our DFT code then relaxed the perfect cell and eight of the defect's structures in DD-RSH-CAM, on the same lattice but without dispersion forces. The perfect cell's atoms moved by up to 0.02 Å, which gained 0.04 eV, and the defect's structures were given the same moves beforehand. The valence-band top and the gap of 3.75 eV are DD-RSH-CAM's by our DFT code for the crystal's own cell, whose atoms were relaxed likewise, but on a k-mesh and with its symmetry kept. That widened the gap by 0.01 eV. DD-RSH-CAM's share of exact exchange falls from 100% at short range to 19% at long range, which is the inverse of the crystal's electronic permittivity, and is half way between at 0.4 Å.", "At each structure's end our DFT code searched for a lower electronic state, with the net spin free. The atoms were held in that search, so it can miss a state that is lower only once they have moved. For the states that count it found none more than 0.03 eV lower.", "With r²SCAN+rVV10, VASP also relaxed the states that are stable or nearly so in a larger supercell, of 96 atoms whose images lie 14.2 Å apart, and corrected them likewise. That changed their energies by −0.01 eV at +2, −0.01 eV at +1, −0.01 eV at 0 and +0.09 eV at −1. DD-RSH-CAM wasn't run in that cell, and its energies at those charges are given the same changes. Any other charge takes the change of the nearest one that was repeated.", "As the Fermi level rises through the gap, the defect's charge goes from +2 to +1, then 0. (+2/+1) lies 1.88 eV above the valence-band top and 1.87 eV below the conduction-band bottom. (+1/0) lies 3.03 eV above the valence-band top and 0.72 eV below the conduction-band bottom. No negative state was found to be stable in the gap (though the crossing (0/−1) lies only 0.29 eV inside the conduction band).", "Counting from the valence-band top, the study from r²SCAN+rVV10's energies, in HSE06's gap of 2.9 eV, has (+2/+1) at 1.60 eV; (+1/0) at 2.58 eV. That puts (+2/+1) 1.35 eV and (+1/0) 0.36 eV below HSE06's conduction-band bottom.", "At a charge of +2, it has 4 Se at 2.54 Å, where Mg had 4 Se at 2.54 Å. At a charge of +1, with one unpaired electron and 78% of the atoms' spin on one Zr, it has 4 Se at 2.60 Å, where Mg had 4 Se at 2.54 Å. At a charge of 0, with two unpaired electrons and 74% of the atoms' spin on one Zr, it has 4 Se at 2.66 Å, where Mg had 4 Se at 2.54 Å.", "At a charge of −2 it can rearrange, but the best such structure that was found misses being stable by 0.66 eV where it comes nearest: it has 4 Se at 2.57 to 2.79 Å and 2 Zn at 2.79 Å, where Mg had 4 Se at 2.54 Å, and lies 0.6 Å off the site, and 2 Zn atoms have moved 1.3 Å towards the defect's site.", "The defect's own relaxation in DD-RSH-CAM gained 0.03 eV at +2, 0.00 eV at +1, 0.00 eV at 0, 0.02 eV at −1, 0.04 eV at −2, 0.06 eV at −3 and 0.06 eV at −4.", "At a charge of +1 the defect can capture a hole from the valence-band top, which frees 1.88 eV. The atoms then move, by 2.2 amu^½ Å in mass-weighted distance, and give 0.41 eV to phonons, so the emission peaks at 1.47 eV. Of that relaxation, 0.15 eV is the correction for the cell's size, mostly for the ions' polarisation beyond it. The motion and its forces are only those within the cell. By the forces that set off that motion, the phonons' mean energy is 27 meV, and so the Huang–Rhys factor is 15. That makes the band 0.25 eV wide at half its height in the cold, and 0.36 eV at 300 K. The two states' parabolas cross 1.3 eV up, which is the classical barrier to capture without light. Any error in DD-RSH-CAM's gap passes into these energies. Stiff modes rule the phonons' mean energy, so the Huang–Rhys factor is a lower bound. This isn't the light of a transition within Zr's own d or f shells, which wasn't calculated. This hybrid's light, as it's calculated here, wasn't checked against measurement.", "Where Zr has a partly filled d or f shell, its levels are less sure, since its starting structures and spins come from semilocal functionals, and a hybrid too can misplace such a shell."]}, "run_times": ["HSE06 single point, with a search for lower states, in our DFT code, 2 runs (48 atoms): 55 to 129 s each on 8 vCPUs (AMD EPYC).", "HSE06 relaxation, with a search for lower states, in our DFT code, 8 runs (48 atoms): 86 to 391 s each on 8 vCPUs (AMD EPYC).", "HSE06 band edges of the host in our DFT code (4 atoms): 5 s on 16 vCPUs (AMD EPYC).", "HSE06 relaxation of the host's own cell in our DFT code (4 atoms): 27 s on 8 vCPUs (Intel Xeon).", "HSE06 band edges of the host in our DFT code (4 atoms): 19 s on 8 vCPUs (Intel Xeon).", "DD-RSH-CAM single point, with a search for lower states, in our DFT code, 2 runs (48 atoms): 72 to 221 s each on 8 vCPUs (AMD EPYC).", "DD-RSH-CAM relaxation, with a search for lower states, in our DFT code, 9 runs (48 atoms): 173 to 2,255 s each on 8 vCPUs (AMD EPYC, Intel Xeon).", "DD-RSH-CAM band edges of the host in our DFT code (4 atoms): 6 s on 16 vCPUs (AMD EPYC).", "DD-RSH-CAM relaxation of the host's own cell in our DFT code (4 atoms): 16 s on 8 vCPUs (Intel Xeon).", "DD-RSH-CAM band edges of the host in our DFT code (4 atoms): 14 s on 8 vCPUs (Intel Xeon).", "HSE06 single point of a reference in our DFT code, 2 runs (2 atoms): 17 to 18 s each on 8 vCPUs (AMD EPYC).", "r²SCAN+rVV10 single point, with a search for lower states, in our DFT code, 4 runs (48 atoms): 38 to 88 s each on 8 vCPUs (AMD EPYC).", "r²SCAN+rVV10 single point of a reference in our DFT code, 2 runs (2 atoms): 5 to 15 s each on 8 vCPUs (Intel Xeon).", "G₀W₀ of the host in our DFT code (4 atoms): 22 s on 16 vCPUs (Intel Xeon).", "G₀W₀ of a doped supercell in our DFT code (48 atoms): 41 s on 16 vCPUs (AMD EPYC)."]}